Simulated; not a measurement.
{"formula": "SnPO3F", "space_group": "P2_1/c", "property": "vacancy", "of": {"defect": "Sn vacancy", "charge": 0}, "method": {"name": "r²SCAN+rVV10 supercell, relaxed in a fixed cell", "program": "dft", "known_error": "In 25 pure metals the vacancy's energy was 0.3 eV from the measured one on average and up to 1.1 eV off, and five vacancies other than O's in compounds with a gap were 0.2 to 1.1 eV too low; no alloy or metallic compound was checked, and of magnetic compounds only two oxides, whose O vacancies were 0.3 and 0.9 eV too high."}, "notes": ["Only the neutral defect was calculated, though in a crystal with a gap a charged one may cost less.", "The values leave out spin–orbit coupling.", "The remaining notes are on the crystal's structure and ground state.", "The gap in r²SCAN+rVV10 is typically 20 to 30% too narrow, by our tests."], "values": {"formation_energy_with_its_atom_put_in_its_element_eV": null, "element_as": null, "change_of_net_moment_muB": null}, "structure": {"cell": {"a": 4.623, "b": 12.443, "c": 6.099, "beta": 98.1}, "sites": [["Sn", "4e", 0.0289, 0.1249, 0.2655], ["P", "4e", 0.4029, 0.6483, 0.8419], ["O", "4e", 0.2132, 0.7302, 0.7071], ["O", "4e", 0.2401, 0.5752, 0.9829], ["O", "4e", 0.3138, 0.1948, 0.5387], ["F", "4e", 0.4998, 0.5718, 0.6614]], "relaxed_in": "r²SCAN+rVV10", "starting_structure": "a calculated one from the Materials Project"}, "ground_state": {"method": "r²SCAN+rVV10", "program": "dft", "energy_above_hull_meV_per_atom": 0, "magnetic_order": "none"}, "notes_on_the_results": {"notes": ["Its energy isn't settled. Of the 55 atoms over 5.0 Å away, it moves 2 by more than the 0.5 Å that is allowed. The largest such move is O's 0.83 Å, so the supercell may be too small for it, or the crystal unstable. In a supercell of 96 atoms that repeats every 10.3 Å, the calculation gave 3.74 eV for the vacancy, against grey Sn (space group Fd-3m). A lone vacancy's energy in this crystal may be very different, so nothing here counts as a value. A learned potential (PET-OMat) gave DFT its first guess. Three further starting structures for DFT had a new bond between two of the vacancy's anions. Those gave no clearly lower form."]}, "run_times": {"this_property": ["The learned potential PET-OMat, relaxations of a supercell with a vacancy (95 atoms, 1 defect position): 3.9 min on 16 vCPUs (AMD EPYC).", "r²SCAN+rVV10 relaxation in a fixed cell, 6 runs (6 k-points): from 83 s (95 atoms, 14 steps) to 2.3 min (95 atoms, 21 steps) on 16 vCPUs (AMD EPYC), summing to 11 min.", "r²SCAN+rVV10 single point, 13 runs: from 10 s (24 atoms, 64 k-points) to 60 s (95 atoms, 6 k-points, spin-polarised) on 16 vCPUs (AMD EPYC), summing to 8.9 min.", "r²SCAN+rVV10 single point (24 atoms, 24 k-points): 16 s on 4 vCPUs (AMD EPYC).", "Together these used 6.4 vCPU-hours.", "Its runs, timed or not, include those on the perfect crystal, but not any shared ones behind its element's energy."]}}